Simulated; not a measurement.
{"formula": "Ba2In5P5", "space_group": "Pnma", "property": "relaxed structure and formation energy", "method": {"name": "r²SCAN+rVV10", "program": "dft", "known_error": "On compounds with a large volume per atom in our tests, it missed measured formation enthalpies by 0.06 eV per atom and volumes by 1.7% on average. Its competing phases and elements may have used any of our builds. Put on one zero, their energies agreed within 0.13 meV per atom in nine of ten, but about one magnetic run in fifty ended in another state."}, "notes": ["A learned potential took the relaxation's first steps, and DFT finished it. No distortion of lower symmetry was looked for, except any that an order of spins or orbitals brings, so the crystal may be unstable against one.", "The hull is built from a list of measured and predicted phases of these elements, in the same method. Most of those were relaxed by a learned potential and then loosely by DFT, which in a few left the potential's cell as it was.", "A label such as Ba1 counts that element's sites, in the structure's order.", "The formation energy is relative to bcc Ba, fcc In and black P (measured enthalpies usually start from red P or else from white P, which lies higher).", "Our list of phases has no other structure of this formula, so none was compared."], "caution": "Some of these results are doubtful; see the notes after them.", "values": {"formation_energy_eV_per_atom": -0.704, "energy_above_hull_meV_per_atom": 0, "cohesive_energy_eV_per_atom": 3.66, "band_gap_eV": 0.59, "gap_is_direct": true, "least_direct_gap_eV": 0.59, "density_g_per_cm3": 5.27, "volume_Å3_per_atom": 26.36, "magnetic_order": "none", "dimensions_of_bonding": 3, "is_polar": false, "nearest_neighbours_Å": {"In–P": 2.58, "Ba–P": 3.23}, "neighbours": {"Ba1": "7 P at 3.23 to 3.30 Å", "Ba2": "7 P at 3.26 to 3.51 Å", "In1, In2 and In4": "3 P at 2.58 to 2.67 Å and 1 In at 2.76 to 2.79 Å [InP₃, with angles of 105, 106 and 108°]", "In3": "4 P (1 at 2.59, 1 at 2.61 and 2 at 2.63 Å) [InP₄ tetrahedron, angles 98 to 115°]", "In5": "3 P (2 at 2.62 and 1 at 2.71 Å) and 1 In at 2.79 Å [InP₃, with angles of 105 and 108°]", "P1, P4 and P5": "3 In at 2.59 to 2.63 Å and 3 Ba at 3.26 to 3.51 Å", "P2": "3 In (2 at 2.58 and 1 at 2.59 Å) and 3 Ba (2 at 3.23 and 1 at 3.32 Å)", "P3": "4 In (2 at 2.63, 1 at 2.67 and 1 at 2.71 Å) and 2 Ba at 3.41 Å"}, "shortest_distances_of_other_pairs_Å": {"Ba–In": 3.91}, "lowest_mixture_of_other_formulas": [{"formula": "BaIn2P2", "space_group": "P2_1/m", "share_of_atoms": 0.833, "formation_energy_eV_per_atom": -0.771, "structure_is_from": "the Materials Project"}, {"formula": "InP", "space_group": "F-43m", "share_of_atoms": 0.167, "formation_energy_eV_per_atom": -0.353, "structure_is_from": "the Materials Project"}], "energy_above_that_mixture_meV_per_atom": -3}, "measured": ["Measured at an unlisted temperature: a = 17.257 Å, b = 4.160 Å and c = 17.490 Å (Mathieu et al., Chemistry of Materials, 2008; COD 4001252). The relaxed volume is 0.8% larger. In the measured cell, the relaxed fractional coordinates put every atom within 0.02 Å of its measured place.", "Measured: volume 26.16 Å³/atom (293 K, diffraction)."], "structure": {"cell": {"a": 17.316, "b": 4.17, "c": 17.519}, "sites": [["Ba", "4c", 0.0196, 0.25, 0.1216], ["Ba", "4c", 0.0415, 0.25, 0.63], ["In", "4c", 0.1576, 0.25, 0.3102], ["In", "4c", 0.1717, 0.25, 0.9412], ["In", "4c", 0.2897, 0.25, 0.6258], ["In", "4c", 0.3134, 0.25, 0.2767], ["In", "4c", 0.3298, 0.25, 0.9725], ["P", "4c", 0.084, 0.25, 0.4412], ["P", "4c", 0.1046, 0.25, 0.8088], ["P", "4c", 0.3025, 0.25, 0.1249], ["P", "4c", 0.3849, 0.25, 0.5116], ["P", "4c", 0.3917, 0.25, 0.7353]], "relaxed_in": "r²SCAN+rVV10", "before_relaxation": {"source": "a measured one from the Crystallography Open Database", "space_group": "Pnma", "cell": {"a": 17.257, "b": 4.16, "c": 17.49}, "sites": [["Ba", "4c", 0.0195, 0.25, 0.121], ["Ba", "4c", 0.0421, 0.25, 0.6298], ["In", "4c", 0.1575, 0.25, 0.3102], ["In", "4c", 0.1722, 0.25, 0.9412], ["In", "4c", 0.2895, 0.25, 0.6258], ["In", "4c", 0.3133, 0.25, 0.2771], ["In", "4c", 0.33, 0.25, 0.9718], ["P", "4c", 0.0834, 0.25, 0.4411], ["P", "4c", 0.1044, 0.25, 0.8086], ["P", "4c", 0.3023, 0.25, 0.1253], ["P", "4c", 0.3852, 0.25, 0.5113], ["P", "4c", 0.3919, 0.25, 0.7354]]}}, "notes_on_the_results": {"notes": ["With a gap as narrow as this crystal's, r²SCAN+rVV10 can put the wrong valley lowest, as it does in Ge.", "Through its 7 P, Ba1 shares faces with 2 Ba, edges with 4 Ba and 7 In, and corners with 7 In. Through its 7 P, Ba2 shares edges with 6 Ba and 8 In, and corners with 7 In. Through their 3 P, In1 and In2 each share edges with 3 Ba, and corners with 3 Ba and 6 In (In–P–In 85 to 106°). Through its 4 P, In3 shares edges with 3 Ba, and corners with 4 Ba and 10 In (In–P–In 92 to 105°). Through their 3 P, In4 and In5 each share edges with 3 Ba, and corners with 2 Ba and 7 In (In–P–In 85 to 166°).", "The relaxed crystal is itself among the listed phases, one from the Materials Project, and the Materials Project or the COD lists a sample in its space group.", "No moments survive from a start with parallel spins.", "The band gap is direct, at Γ.", "At its size, the gap in r²SCAN+rVV10 is typically 20 to 40% too narrow, by our tests, and can be under half the real one."]}, "run_times": {"relaxation_and_ground_state": ["The learned potential PET-MAD, first guess at the structure, which DFT may not use (48 atoms): 10 s on 4 vCPUs (Intel Xeon).", "r²SCAN+rVV10 single point, 2 runs (48 atoms): 22 s (8 k-points, spin-polarised) and 34 s (40 k-points) on 16 vCPUs (AMD EPYC).", "r²SCAN+rVV10 relaxation (48 atoms, 16 k-points, 5 steps): 41 s on 16 vCPUs (AMD EPYC).", "r²SCAN+rVV10 single point with band energies, 2 runs (48 atoms, 24 k-points): 25 s (bands at 5 k-points) and 85 s (bands at 68 k-points) on 16 vCPUs (AMD EPYC).", "Together these used 56 vCPU-minutes."]}}